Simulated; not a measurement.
{"material": "amorphous La₀.₈Al₀.₂O₁.₅ on GaN", "family": "amorphous insulators on GaN and silicon carbide", "design": {"channel": "GaN", "host": "La", "guest": "Al", "share": 0.2, "nitrogen": 0}, "what": "one periodic stack of amorphous La₀.₈Al₀.₂O₁.₅ and GaN(0001), with two interfaces", "formula": "Al8Ga120La32H18N120O69", "method": "Quenched from the melt with the learned potential PET-MAD, and partly relaxed in r²SCAN with the channel's inner planes held. The barriers use this stack's line-up, HSE06 edges for the channel, and dielectric-dependent PBE0 edges for the vibrating glass. The channel is two mirrored halves, whose backs are capped with hydrogen and face each other across a gap.", "check_against_measurements": {"summary": "Barriers for holes were compared with 18 photoemission values from three groups, mostly of simple oxides on GaN. A change of insulator within one group's values was 0.63 eV off, against 1.03 eV for predicting no change, but among the metal oxides alone it was hardly better than predicting no change. Barriers for electrons failed the same check (1.6 eV off, no better than no change), and oxynitrides, the interface's own dipole and the other properties are unchecked.", "properties": {"barrier for holes": {"bar": "missed, with an error in a change of 0.63 eV, where 0.5 was allowed and predicting no change gives 1.03", "least_change_taken_as_resolved": "0.65 eV"}}, "failed": {"barrier for electrons": "an error in a change of 1.63 eV, against a bar of 0.50 and 1.60 for predicting no change"}}, "known_limit": "Against 12 measured cases on GaN and SiC, ten of this method's conduction edges were within about 0.8 eV, as often high as low. MgO's was about 3 eV too low, and that of an oxide of Al and Ti 1.5 eV too high. So a change in the barrier for electrons between insulators was no better than predicting none.", "caveats": ["By our own rule, a cell is partly crystallised if its cations' strongest Bragg peak is over half a perfect crystal's. Glassy ones have 0.15 to 0.4 of it, and some lie between.", "The hybrid's gaps of these glasses can miss those of real films by about 2 eV either way. Silica's is 9.9 eV against a measured 8.9 (Afanas'ev and Stesmans, 2000), and MgO's barriers on GaN are 2.3 eV for holes and 0.1 for electrons, against a measured 1.2 and 2.8 (Supardan and colleagues, 2019)."], "against_photoemission": "This very pair wasn't compared. In the check's La₂O₃ on GaN, the barrier for holes is 0.97 eV below one group's measured value. This design may miss by another amount.", "quench_ps": 13.8, "partly_crystallised": false, "strongest_bragg_peak_of_the_cations": 0.264, "barriers_ev": {"electrons": 1.984, "holes": 0.35}, "r2scan_gap_at_one_k_point_ev": 2.22, "largest_force_left_ev_angstrom": 0.415, "structure_from_learned_potential": {"lattice_angstrom": [[9.567, 5.524, 0.0], [-9.567, 5.524, 0.0], [0.0, 0.0, 48.327]], "sites_fractional": [["Ga", 0.0046, 0.4963, 0.5831], ["Ga", 0.1585, 0.8318, 0.5795], ["Ga", 0.9904, 0.0041, 0.5806], ["Ga", 0.1823, 0.3407, 0.5809], ["Ga", 0.3335, 0.6684, 0.57], ["Ga", 0.3267, 0.1605, 0.5829], ["Ga", 0.499, 0.4971, 0.5695], ["Ga", 0.6549, 0.8221, 0.5804], ["Ga", 0.4976, 0.0006, 0.5807], ["Ga", 0.6673, 0.3359, 0.5833], ["Ga", 0.8321, 0.6679, 0.5815], ["Ga", 0.8271, 0.164, 0.5824], ["N", 0.1638, 0.6643, 0.5666], ["N", 0.3293, 0.9968, 0.5673], ["N", 0.1659, 0.167, 0.5676], ["N", 0.3358, 0.5037, 0.5635], ["N", 0.4988, 0.8362, 0.5655], ["N", 0.4958, 0.3276, 0.5676], ["N", 0.6666, 0.6646, 0.5655], ["N", 0.8189, 0.994, 0.5674], ["N", 0.6638, 0.1694, 0.568], ["N", 0.8377, 0.5008, 0.569], ["N", 0.9938, 0.8361, 0.5673], ["N", 0.0037, 0.3292, 0.569], ["Ga", 0.1628, 0.6661, 0.5256], ["Ga", 0.333, 0.9997, 0.5271], ["Ga", 0.1668, 0.1662, 0.5273], ["Ga", 0.3311, 0.4981, 0.5233], ["Ga", 0.503, 0.837, 0.5252], ["Ga", 0.4997, 0.3281, 0.5262], ["Ga", 0.6702, 0.6697, 0.5252], ["Ga", 0.8322, 0.0003, 0.5272], ["Ga", 0.6672, 0.1674, 0.5275], ["Ga", 0.8338, 0.4998, 0.528], ["Ga", 0.9988, 0.8342, 0.527], ["Ga", 0.9999, 0.3323, 0.528], ["N", 0.0, 0.5, 0.5136], ["N", 0.1667, 0.8333, 0.5136], ["N", 0.0, 0.0, 0.5136], ["N", 0.1667, 0.3333, 0.5136], ["N", 0.3333, 0.6667, 0.5136], ["N", 0.3333, 0.1667, 0.5136], ["N", 0.5, 0.5, 0.5136], ["N", 0.6667, 0.8333, 0.5136], ["N", 0.5, 0.0, 0.5136], ["N", 0.6667, 0.3333, 0.5136], ["N", 0.8333, 0.6667, 0.5136], ["N", 0.8333, 0.1667, 0.5136], ["Ga", 0.0, 0.5, 0.4731], ["Ga", 0.1667, 0.8333, 0.4731], ["Ga", 0.0, 0.0, 0.4731], ["Ga", 0.1667, 0.3333, 0.4731], ["Ga", 0.3333, 0.6667, 0.4731], ["Ga", 0.3333, 0.1667, 0.4731], ["Ga", 0.5, 0.5, 0.4731], ["Ga", 0.6667, 0.8333, 0.4731], ["Ga", 0.5, 0.0, 0.4731], ["Ga", 0.6667, 0.3333, 0.4731], ["Ga", 0.8333, 0.6667, 0.4731], ["Ga", 0.8333, 0.1667, 0.4731], ["N", 0.1667, 0.6667, 0.4599], ["N", 0.3333, 1.0, 0.4599], ["N", 0.1667, 0.1667, 0.4599], ["N", 0.3333, 0.5, 0.4599], ["N", 0.5, 0.8333, 0.4599], ["N", 0.5, 0.3333, 0.4599], ["N", 0.6667, 0.6667, 0.4599], ["N", 0.8333, 1.0, 0.4599], ["N", 0.6667, 0.1667, 0.4599], ["N", 0.8333, 0.5, 0.4599], ["N", 0.0, 0.8333, 0.4599], ["N", 1.0, 0.3333, 0.4599], ["Ga", 0.1667, 0.6667, 0.4194], ["Ga", 0.3333, 1.0, 0.4194], ["Ga", 0.1667, 0.1667, 0.4194], ["Ga", 0.3333, 0.5, 0.4194], ["Ga", 0.5, 0.8333, 0.4194], ["Ga", 0.5, 0.3333, 0.4194], ["Ga", 0.6667, 0.6667, 0.4194], ["Ga", 0.8333, 1.0, 0.4194], ["Ga", 0.6667, 0.1667, 0.4194], ["Ga", 0.8333, 0.5, 0.4194], ["Ga", 0.0, 0.8333, 0.4194], ["Ga", 1.0, 0.3333, 0.4194], ["N", 0.0, 0.5, 0.4061], ["N", 0.1667, 0.8333, 0.4061], ["N", 0.0, 0.0, 0.4061], ["N", 0.1667, 0.3333, 0.4061], ["N", 0.3333, 0.6667, 0.4061], ["N", 0.3333, 0.1667, 0.4061], ["N", 0.5, 0.5, 0.4061], ["N", 0.6667, 0.8333, 0.4061], ["N", 0.5, 0.0, 0.4061], ["N", 0.6667, 0.3333, 0.4061], ["N", 0.8333, 0.6667, 0.4061], ["N", 0.8333, 0.1667, 0.4061], ["Ga", 0.0, 0.5, 0.3656], ["Ga", 0.1667, 0.8333, 0.3656], ["Ga", 0.0, 0.0, 0.3656], ["Ga", 0.1667, 0.3333, 0.3656], ["Ga", 0.3333, 0.6667, 0.3656], ["Ga", 0.3333, 0.1667, 0.3656], ["Ga", 0.5, 0.5, 0.3656], ["Ga", 0.6667, 0.8333, 0.3656], ["Ga", 0.5, 0.0, 0.3656], ["Ga", 0.6667, 0.3333, 0.3656], ["Ga", 0.8333, 0.6667, 0.3656], ["Ga", 0.8333, 0.1667, 0.3656], ["N", 0.1667, 0.6667, 0.3524], ["N", 0.3333, 1.0, 0.3524], ["N", 0.1667, 0.1667, 0.3524], ["N", 0.3333, 0.5, 0.3524], ["N", 0.5, 0.8333, 0.3524], ["N", 0.5, 0.3333, 0.3524], ["N", 0.6667, 0.6667, 0.3524], ["N", 0.8333, 1.0, 0.3524], ["N", 0.6667, 0.1667, 0.3524], ["N", 0.8333, 0.5, 0.3524], ["N", 0.0, 0.8333, 0.3524], ["N", 1.0, 0.3333, 0.3524], ["H", 0.3333, 1.0, 0.3313], ["H", 0.1667, 0.1667, 0.3313], ["H", 0.3333, 0.5, 0.3313], ["H", 0.5, 0.8333, 0.3313], ["H", 0.6667, 0.6667, 0.3313], ["H", 0.6667, 0.1667, 0.3313], ["H", 0.8333, 0.5, 0.3313], ["H", 0.0, 0.8333, 0.3313], ["H", 1.0, 0.3333, 0.3313], ["Ga", 0.0032, 0.498, 0.9997], ["Ga", 0.169, 0.8279, 0.9984], ["Ga", 0.0024, 0.9966, 0.0001], ["Ga", 0.1663, 0.3281, 1.0], ["Ga", 0.3384, 0.6641, 0.9985], ["Ga", 0.3316, 0.1607, 0.0032], ["Ga", 0.4954, 0.4886, 0.9992], ["Ga", 0.6689, 0.8288, 0.0078], ["Ga", 0.4999, 0.9973, 0.0021], ["Ga", 0.6676, 0.3303, 0.0005], ["Ga", 0.8366, 0.6601, 0.0001], ["Ga", 0.8345, 0.1634, 0.999], ["N", 0.1717, 0.6639, 0.0127], ["N", 0.3308, 0.9914, 0.0143], ["N", 0.1651, 0.1626, 0.0141], ["N", 0.3332, 0.4958, 0.0127], ["N", 0.5025, 0.831, 0.0138], ["N", 0.5014, 0.3287, 0.0144], ["N", 0.6665, 0.6593, 0.0123], ["N", 0.8351, 0.9975, 0.0135], ["N", 0.6696, 0.1635, 0.0134], ["N", 0.8344, 0.4946, 0.0136], ["N", 0.0016, 0.8295, 0.0126], ["N", 0.9999, 0.3297, 0.0128], ["Ga", 0.1673, 0.6666, 0.0532], ["Ga", 0.3321, 0.9981, 0.0543], ["Ga", 0.1665, 0.1668, 0.0542], ["Ga", 0.333, 0.4995, 0.0533], ["Ga", 0.4981, 0.8327, 0.0548], ["Ga", 0.5007, 0.333, 0.0543], ["Ga", 0.6666, 0.6632, 0.0543], ["Ga", 0.8356, 0.0022, 0.0546], ["Ga", 0.6677, 0.167, 0.0538], ["Ga", 0.8337, 0.4988, 0.0539], ["Ga", 0.001, 0.8331, 0.0533], ["Ga", 0.0003, 0.3335, 0.0534], ["N", 0.0, 0.5, 0.067], ["N", 0.1667, 0.8333, 0.067], ["N", 0.0, 0.0, 0.067], ["N", 0.1667, 0.3333, 0.067], ["N", 0.3333, 0.6667, 0.067], ["N", 0.3333, 0.1667, 0.067], ["N", 0.5, 0.5, 0.067], ["N", 0.6667, 0.8333, 0.067], ["N", 0.5, 0.0, 0.067], ["N", 0.6667, 0.3333, 0.067], ["N", 0.8333, 0.6667, 0.067], ["N", 0.8333, 0.1667, 0.067], ["Ga", 0.0, 0.5, 0.1075], ["Ga", 0.1667, 0.8333, 0.1075], ["Ga", 0.0, 0.0, 0.1075], ["Ga", 0.1667, 0.3333, 0.1075], ["Ga", 0.3333, 0.6667, 0.1075], ["Ga", 0.3333, 0.1667, 0.1075], ["Ga", 0.5, 0.5, 0.1075], ["Ga", 0.6667, 0.8333, 0.1075], ["Ga", 0.5, 0.0, 0.1075], ["Ga", 0.6667, 0.3333, 0.1075], ["Ga", 0.8333, 0.6667, 0.1075], ["Ga", 0.8333, 0.1667, 0.1075], ["N", 0.1667, 0.6667, 0.1207], ["N", 0.3333, 1.0, 0.1207], ["N", 0.1667, 0.1667, 0.1207], ["N", 0.3333, 0.5, 0.1207], ["N", 0.5, 0.8333, 0.1207], ["N", 0.5, 0.3333, 0.1207], ["N", 0.6667, 0.6667, 0.1207], ["N", 0.8333, 1.0, 0.1207], ["N", 0.6667, 0.1667, 0.1207], ["N", 0.8333, 0.5, 0.1207], ["N", 0.0, 0.8333, 0.1207], ["N", 1.0, 0.3333, 0.1207], ["Ga", 0.1667, 0.6667, 0.1612], ["Ga", 0.3333, 1.0, 0.1612], ["Ga", 0.1667, 0.1667, 0.1612], ["Ga", 0.3333, 0.5, 0.1612], ["Ga", 0.5, 0.8333, 0.1612], ["Ga", 0.5, 0.3333, 0.1612], ["Ga", 0.6667, 0.6667, 0.1612], ["Ga", 0.8333, 1.0, 0.1612], ["Ga", 0.6667, 0.1667, 0.1612], ["Ga", 0.8333, 0.5, 0.1612], ["Ga", 0.0, 0.8333, 0.1612], ["Ga", 1.0, 0.3333, 0.1612], ["N", 0.0, 0.5, 0.1745], ["N", 0.1667, 0.8333, 0.1745], ["N", 0.0, 0.0, 0.1745], ["N", 0.1667, 0.3333, 0.1745], ["N", 0.3333, 0.6667, 0.1745], ["N", 0.3333, 0.1667, 0.1745], ["N", 0.5, 0.5, 0.1745], ["N", 0.6667, 0.8333, 0.1745], ["N", 0.5, 0.0, 0.1745], ["N", 0.6667, 0.3333, 0.1745], ["N", 0.8333, 0.6667, 0.1745], ["N", 0.8333, 0.1667, 0.1745], ["Ga", 0.0, 0.5, 0.215], ["Ga", 0.1667, 0.8333, 0.215], ["Ga", 0.0, 0.0, 0.215], ["Ga", 0.1667, 0.3333, 0.215], ["Ga", 0.3333, 0.6667, 0.215], ["Ga", 0.3333, 0.1667, 0.215], ["Ga", 0.5, 0.5, 0.215], ["Ga", 0.6667, 0.8333, 0.215], ["Ga", 0.5, 0.0, 0.215], ["Ga", 0.6667, 0.3333, 0.215], ["Ga", 0.8333, 0.6667, 0.215], ["Ga", 0.8333, 0.1667, 0.215], ["N", 0.1667, 0.6667, 0.2282], ["N", 0.3333, 1.0, 0.2282], ["N", 0.1667, 0.1667, 0.2282], ["N", 0.3333, 0.5, 0.2282], ["N", 0.5, 0.8333, 0.2282], ["N", 0.5, 0.3333, 0.2282], ["N", 0.6667, 0.6667, 0.2282], ["N", 0.8333, 1.0, 0.2282], ["N", 0.6667, 0.1667, 0.2282], ["N", 0.8333, 0.5, 0.2282], ["N", 0.0, 0.8333, 0.2282], ["N", 1.0, 0.3333, 0.2282], ["H", 0.3333, 1.0, 0.2493], ["H", 0.1667, 0.1667, 0.2493], ["H", 0.3333, 0.5, 0.2493], ["H", 0.5, 0.8333, 0.2493], ["H", 0.6667, 0.6667, 0.2493], ["H", 0.6667, 0.1667, 0.2493], ["H", 0.8333, 0.5, 0.2493], ["H", 0.0, 0.8333, 0.2493], ["H", 1.0, 0.3333, 0.2493], ["La", 0.7084, 0.956, 0.6454], ["O", 0.1543, 0.3089, 0.9616], ["O", 0.6443, 0.1947, 0.8339], ["La", 0.2713, 0.0802, 0.754], ["O", 0.6985, 0.6439, 0.8803], ["O", 0.9698, 0.0262, 0.6173], ["O", 0.3742, 0.486, 0.779], ["O", 0.1542, 0.806, 0.96], ["O", 0.2638, 0.3131, 0.7271], ["O", 0.9763, 0.7957, 0.9191], ["La", 0.0647, 0.207, 0.8726], ["La", 0.0997, 0.963, 0.6451], ["O", 0.2221, 0.6638, 0.6782], ["O", 0.9523, 0.2637, 0.8358], ["La", 0.4534, 0.4687, 0.8656], ["O", 0.5479, 0.9212, 0.8536], ["Al", 0.9805, 0.6101, 0.8131], ["La", 0.0483, 0.2842, 0.6399], ["O", 0.1269, 0.7939, 0.6164], ["O", 0.072, 0.7485, 0.7494], ["O", 0.493, 0.9737, 0.6184], ["O", 0.7937, 0.6586, 0.6186], ["La", 0.7136, 0.8373, 0.8542], ["O", 0.4366, 0.1436, 0.9187], ["La", 0.876, 0.5485, 0.646], ["La", 0.2932, 0.7605, 0.6373], ["O", 0.7967, 0.7503, 0.7475], ["O", 0.4971, 0.0078, 0.9637], ["O", 0.9564, 0.9766, 0.8459], ["La", 0.8313, 0.3274, 0.929], ["O", 0.5167, 0.6404, 0.6742], ["O", 0.035, 0.3149, 0.9165], ["La", 0.2799, 0.7499, 0.7683], ["O", 0.3739, 0.9599, 0.7328], ["O", 0.7851, 0.9297, 0.691], ["La", 0.1752, 0.9868, 0.8301], ["O", 0.8235, 0.1682, 0.7309], ["O", 0.3323, 0.986, 0.7941], ["La", 0.2063, 0.4486, 0.8151], ["O", 0.2104, 0.5354, 0.7398], ["Al", 0.4933, 0.1567, 0.9529], ["O", 0.2919, 0.9393, 0.6627], ["La", 0.2821, 0.5098, 0.6959], ["O", 0.3633, 0.7331, 0.8105], ["La", 0.5994, 0.691, 0.7838], ["La", 0.5686, 0.8913, 0.9339], ["La", 0.312, 0.7524, 0.8567], ["O", 0.1828, 0.2215, 0.8238], ["O", 0.2585, 0.5063, 0.8611], ["La", 0.2196, 0.5544, 0.9283], ["O", 0.4897, 0.4618, 0.962], ["O", 0.0581, 0.3482, 0.6856], ["Al", 0.9987, 0.6651, 0.9454], ["O", 0.6509, 0.3058, 0.9619], ["O", 0.6839, 0.0968, 0.9086], ["La", 0.9519, 0.0958, 0.801], ["O", 0.7201, 0.9132, 0.8072], ["O", 0.8646, 0.4688, 0.8341], ["O", 0.0366, 0.4997, 0.6205], ["O", 0.2618, 0.3972, 0.6159], ["O", 0.6541, 0.3516, 0.6206], ["La", 0.8844, 0.6016, 0.8753], ["Al", 0.9508, 0.7859, 0.7665], ["La", 0.5581, 0.1379, 0.8774], ["O", 0.0295, 0.5981, 0.9126], ["La", 0.559, 0.9968, 0.8063], ["O", 0.0674, 0.5417, 0.7928], ["O", 0.8878, 0.6735, 0.7951], ["O", 0.9581, 0.7466, 0.6761], ["O", 0.8014, 0.2325, 0.7896], ["O", 0.7353, 0.8197, 0.9344], ["Al", 0.8202, 0.2989, 0.8243], ["O", 0.0992, 0.1421, 0.6673], ["Al", 0.2449, 0.4045, 0.7543], ["O", 0.3047, 0.9675, 0.8676], ["Al", 0.9983, 0.1753, 0.9437], ["O", 0.3396, 0.1465, 0.9657], ["O", 0.2838, 0.249, 0.8839], ["La", 0.0172, 0.1321, 0.7097], ["O", 0.4271, 0.517, 0.9109], ["La", 0.6157, 0.9833, 0.7197], ["O", 0.3227, 0.1383, 0.6201], ["O", 0.0874, 0.7332, 0.8389], ["Al", 0.9192, 0.9064, 0.9329], ["La", 0.1685, 0.8179, 0.7042], ["O", 0.0068, 0.5135, 0.9616], ["O", 0.0813, 0.2938, 0.7703], ["La", 0.5498, 0.5392, 0.637], ["La", 0.935, 0.3742, 0.7548], ["O", 0.9893, 0.0645, 0.914], ["O", 0.8152, 0.1657, 0.6204], ["O", 0.5258, 0.8251, 0.7578], ["O", 0.5891, 0.7593, 0.6158], ["La", 0.7522, 0.7093, 0.6996], ["O", 0.8441, 0.6414, 0.9622], ["O", 0.5604, 0.6348, 0.8307], ["O", 0.053, 0.9645, 0.7798], ["O", 0.1275, 0.9985, 0.7184], ["La", 0.235, 0.9176, 0.9154], ["La", 0.3171, 0.29, 0.9316], ["O", 0.8454, 0.1562, 0.9606], ["O", 0.6763, 0.5064, 0.6701], ["O", 0.3796, 0.6859, 0.9615], ["O", 0.7182, 0.3976, 0.8962], ["La", 0.4997, 0.1442, 0.6485], ["La", 0.6585, 0.583, 0.9298], ["O", 0.351, 0.7925, 0.9078], ["O", 0.5972, 0.032, 0.6738], ["O", 0.9979, 0.0145, 0.9624]]}, "structure_after_r2scan": {"lattice_angstrom": [[9.567, 5.524, 0.0], [-9.567, 5.524, 0.0], [0.0, 0.0, 48.327]], "sites_fractional": [["Ga", 0.0029, 0.4995, 0.5819], ["Ga", 0.1601, 0.8354, 0.5811], ["Ga", 0.9904, 0.9973, 0.5811], ["Ga", 0.1765, 0.3369, 0.5818], ["Ga", 0.3338, 0.6685, 0.5715], ["Ga", 0.3322, 0.1662, 0.5836], ["Ga", 0.4992, 0.4989, 0.571], ["Ga", 0.6577, 0.8265, 0.5827], ["Ga", 0.501, 0.0053, 0.5799], ["Ga", 0.6709, 0.3403, 0.5828], ["Ga", 0.8314, 0.6692, 0.5806], ["Ga", 0.8306, 0.166, 0.5827], ["N", 0.1661, 0.6688, 0.567], ["N", 0.3305, 0.0003, 0.5677], ["N", 0.1656, 0.1657, 0.5684], ["N", 0.3338, 0.502, 0.5646], ["N", 0.4998, 0.8365, 0.5662], ["N", 0.4987, 0.3311, 0.5672], ["N", 0.6651, 0.6676, 0.5659], ["N", 0.8222, 0.9959, 0.5678], ["N", 0.6685, 0.1731, 0.5677], ["N", 0.8379, 0.5037, 0.5679], ["N", 0.996, 0.8337, 0.5667], ["N", 0.004, 0.3325, 0.5687], ["Ga", 0.1634, 0.667, 0.5262], ["Ga", 0.3326, 0.0001, 0.5276], ["Ga", 0.1665, 0.1658, 0.528], ["Ga", 0.3311, 0.4981, 0.5243], ["Ga", 0.5031, 0.8366, 0.5259], ["Ga", 0.4998, 0.3291, 0.5265], ["Ga", 0.6696, 0.6698, 0.5258], ["Ga", 0.8321, 0.0002, 0.5278], ["Ga", 0.6682, 0.1683, 0.5276], ["Ga", 0.8337, 0.5002, 0.5277], ["Ga", 0.9996, 0.8339, 0.527], ["Ga", 1.0, 0.3325, 0.5281], ["N", 0.0, 0.5, 0.5136], ["N", 0.1667, 0.8333, 0.5136], ["N", 0.0, 0.0, 0.5136], ["N", 0.1667, 0.3333, 0.5136], ["N", 0.3333, 0.6667, 0.5136], ["N", 0.3333, 0.1667, 0.5136], ["N", 0.5, 0.5, 0.5136], ["N", 0.6667, 0.8333, 0.5136], ["N", 0.5, 0.0, 0.5136], ["N", 0.6667, 0.3333, 0.5136], ["N", 0.8333, 0.6667, 0.5136], ["N", 0.8333, 0.1667, 0.5136], ["Ga", 0.0, 0.5, 0.4731], ["Ga", 0.1667, 0.8333, 0.4731], ["Ga", 0.0, 0.0, 0.4731], ["Ga", 0.1667, 0.3333, 0.4731], ["Ga", 0.3333, 0.6667, 0.4731], ["Ga", 0.3333, 0.1667, 0.4731], ["Ga", 0.5, 0.5, 0.4731], ["Ga", 0.6667, 0.8333, 0.4731], ["Ga", 0.5, 0.0, 0.4731], ["Ga", 0.6667, 0.3333, 0.4731], ["Ga", 0.8333, 0.6667, 0.4731], ["Ga", 0.8333, 0.1667, 0.4731], ["N", 0.1667, 0.6667, 0.4599], ["N", 0.3333, 1.0, 0.4599], ["N", 0.1667, 0.1667, 0.4599], ["N", 0.3333, 0.5, 0.4599], ["N", 0.5, 0.8333, 0.4599], ["N", 0.5, 0.3333, 0.4599], ["N", 0.6667, 0.6667, 0.4599], ["N", 0.8333, 1.0, 0.4599], ["N", 0.6667, 0.1667, 0.4599], ["N", 0.8333, 0.5, 0.4599], ["N", 0.0, 0.8333, 0.4599], ["N", 1.0, 0.3333, 0.4599], ["Ga", 0.1667, 0.6667, 0.4194], ["Ga", 0.3333, 1.0, 0.4194], ["Ga", 0.1667, 0.1667, 0.4194], ["Ga", 0.3333, 0.5, 0.4194], ["Ga", 0.5, 0.8333, 0.4194], ["Ga", 0.5, 0.3333, 0.4194], ["Ga", 0.6667, 0.6667, 0.4194], ["Ga", 0.8333, 1.0, 0.4194], ["Ga", 0.6667, 0.1667, 0.4194], ["Ga", 0.8333, 0.5, 0.4194], ["Ga", 0.0, 0.8333, 0.4194], ["Ga", 1.0, 0.3333, 0.4194], ["N", 0.0, 0.5, 0.4061], ["N", 0.1667, 0.8333, 0.4061], ["N", 0.0, 0.0, 0.4061], ["N", 0.1667, 0.3333, 0.4061], ["N", 0.3333, 0.6667, 0.4061], ["N", 0.3333, 0.1667, 0.4061], ["N", 0.5, 0.5, 0.4061], ["N", 0.6667, 0.8333, 0.4061], ["N", 0.5, 0.0, 0.4061], ["N", 0.6667, 0.3333, 0.4061], ["N", 0.8333, 0.6667, 0.4061], ["N", 0.8333, 0.1667, 0.4061], ["Ga", 0.0, 0.5, 0.3656], ["Ga", 0.1667, 0.8333, 0.3656], ["Ga", 0.0, 0.0, 0.3656], ["Ga", 0.1667, 0.3333, 0.3656], ["Ga", 0.3333, 0.6667, 0.3656], ["Ga", 0.3333, 0.1667, 0.3656], ["Ga", 0.5, 0.5, 0.3656], ["Ga", 0.6667, 0.8333, 0.3656], ["Ga", 0.5, 0.0, 0.3656], ["Ga", 0.6667, 0.3333, 0.3656], ["Ga", 0.8333, 0.6667, 0.3656], ["Ga", 0.8333, 0.1667, 0.3656], ["N", 0.1667, 0.6667, 0.3524], ["N", 0.3333, 1.0, 0.3524], ["N", 0.1667, 0.1667, 0.3524], ["N", 0.3333, 0.5, 0.3524], ["N", 0.5, 0.8333, 0.3524], ["N", 0.5, 0.3333, 0.3524], ["N", 0.6667, 0.6667, 0.3524], ["N", 0.8333, 1.0, 0.3524], ["N", 0.6667, 0.1667, 0.3524], ["N", 0.8333, 0.5, 0.3524], ["N", 0.0, 0.8333, 0.3524], ["N", 1.0, 0.3333, 0.3524], ["H", 0.3333, 1.0, 0.3313], ["H", 0.1667, 0.1667, 0.3313], ["H", 0.3333, 0.5, 0.3313], ["H", 0.5, 0.8333, 0.3313], ["H", 0.6667, 0.6667, 0.3313], ["H", 0.6667, 0.1667, 0.3313], ["H", 0.8333, 0.5, 0.3313], ["H", 0.0, 0.8333, 0.3313], ["H", 1.0, 0.3333, 0.3313], ["Ga", 0.0042, 0.5017, 0.9994], ["Ga", 0.17, 0.8321, 0.998], ["Ga", 0.004, 0.0009, 0.9998], ["Ga", 0.1672, 0.3317, 0.9998], ["Ga", 0.3387, 0.6673, 0.998], ["Ga", 0.3326, 0.1641, 0.0035], ["Ga", 0.4968, 0.4918, 0.9996], ["Ga", 0.6707, 0.8319, 0.0057], ["Ga", 0.5006, 0.9998, 0.0022], ["Ga", 0.6678, 0.3326, 0.0005], ["Ga", 0.8368, 0.6624, 0.0003], ["Ga", 0.8355, 0.1677, 0.999], ["N", 0.1725, 0.6677, 0.0127], ["N", 0.3316, 0.9943, 0.0145], ["N", 0.1663, 0.1664, 0.0143], ["N", 0.334, 0.4992, 0.0128], ["N", 0.5042, 0.8335, 0.0136], ["N", 0.5025, 0.3316, 0.0149], ["N", 0.6678, 0.6629, 0.0126], ["N", 0.8359, 0.0006, 0.0133], ["N", 0.6703, 0.166, 0.0137], ["N", 0.8351, 0.4967, 0.0138], ["N", 0.0022, 0.833, 0.0126], ["N", 0.0014, 0.3337, 0.013], ["Ga", 0.1675, 0.6671, 0.0529], ["Ga", 0.332, 0.9982, 0.0542], ["Ga", 0.1664, 0.1672, 0.0541], ["Ga", 0.3329, 0.4998, 0.053], ["Ga", 0.4988, 0.8329, 0.0543], ["Ga", 0.5009, 0.3334, 0.0543], ["Ga", 0.6667, 0.6643, 0.0539], ["Ga", 0.8351, 0.002, 0.0541], ["Ga", 0.6679, 0.1673, 0.0537], ["Ga", 0.8338, 0.499, 0.0537], ["Ga", 0.0012, 0.8336, 0.053], ["Ga", 0.0005, 0.3341, 0.0532], ["N", 0.0, 0.5, 0.067], ["N", 0.1667, 0.8333, 0.067], ["N", 0.0, 0.0, 0.067], ["N", 0.1667, 0.3333, 0.067], ["N", 0.3333, 0.6667, 0.067], ["N", 0.3333, 0.1667, 0.067], ["N", 0.5, 0.5, 0.067], ["N", 0.6667, 0.8333, 0.067], ["N", 0.5, 0.0, 0.067], ["N", 0.6667, 0.3333, 0.067], ["N", 0.8333, 0.6667, 0.067], ["N", 0.8333, 0.1667, 0.067], ["Ga", 0.0, 0.5, 0.1075], ["Ga", 0.1667, 0.8333, 0.1075], ["Ga", 0.0, 0.0, 0.1075], ["Ga", 0.1667, 0.3333, 0.1075], ["Ga", 0.3333, 0.6667, 0.1075], ["Ga", 0.3333, 0.1667, 0.1075], ["Ga", 0.5, 0.5, 0.1075], ["Ga", 0.6667, 0.8333, 0.1075], ["Ga", 0.5, 0.0, 0.1075], ["Ga", 0.6667, 0.3333, 0.1075], ["Ga", 0.8333, 0.6667, 0.1075], ["Ga", 0.8333, 0.1667, 0.1075], ["N", 0.1667, 0.6667, 0.1207], ["N", 0.3333, 1.0, 0.1207], ["N", 0.1667, 0.1667, 0.1207], ["N", 0.3333, 0.5, 0.1207], ["N", 0.5, 0.8333, 0.1207], ["N", 0.5, 0.3333, 0.1207], ["N", 0.6667, 0.6667, 0.1207], ["N", 0.8333, 1.0, 0.1207], ["N", 0.6667, 0.1667, 0.1207], ["N", 0.8333, 0.5, 0.1207], ["N", 0.0, 0.8333, 0.1207], ["N", 1.0, 0.3333, 0.1207], ["Ga", 0.1667, 0.6667, 0.1612], ["Ga", 0.3333, 1.0, 0.1612], ["Ga", 0.1667, 0.1667, 0.1612], ["Ga", 0.3333, 0.5, 0.1612], ["Ga", 0.5, 0.8333, 0.1612], ["Ga", 0.5, 0.3333, 0.1612], ["Ga", 0.6667, 0.6667, 0.1612], ["Ga", 0.8333, 1.0, 0.1612], ["Ga", 0.6667, 0.1667, 0.1612], ["Ga", 0.8333, 0.5, 0.1612], ["Ga", 0.0, 0.8333, 0.1612], ["Ga", 1.0, 0.3333, 0.1612], ["N", 0.0, 0.5, 0.1745], ["N", 0.1667, 0.8333, 0.1745], ["N", 0.0, 0.0, 0.1745], ["N", 0.1667, 0.3333, 0.1745], ["N", 0.3333, 0.6667, 0.1745], ["N", 0.3333, 0.1667, 0.1745], ["N", 0.5, 0.5, 0.1745], ["N", 0.6667, 0.8333, 0.1745], ["N", 0.5, 0.0, 0.1745], ["N", 0.6667, 0.3333, 0.1745], ["N", 0.8333, 0.6667, 0.1745], ["N", 0.8333, 0.1667, 0.1745], ["Ga", 0.0, 0.5, 0.215], ["Ga", 0.1667, 0.8333, 0.215], ["Ga", 0.0, 0.0, 0.215], ["Ga", 0.1667, 0.3333, 0.215], ["Ga", 0.3333, 0.6667, 0.215], ["Ga", 0.3333, 0.1667, 0.215], ["Ga", 0.5, 0.5, 0.215], ["Ga", 0.6667, 0.8333, 0.215], ["Ga", 0.5, 0.0, 0.215], ["Ga", 0.6667, 0.3333, 0.215], ["Ga", 0.8333, 0.6667, 0.215], ["Ga", 0.8333, 0.1667, 0.215], ["N", 0.1667, 0.6667, 0.2282], ["N", 0.3333, 1.0, 0.2282], ["N", 0.1667, 0.1667, 0.2282], ["N", 0.3333, 0.5, 0.2282], ["N", 0.5, 0.8333, 0.2282], ["N", 0.5, 0.3333, 0.2282], ["N", 0.6667, 0.6667, 0.2282], ["N", 0.8333, 1.0, 0.2282], ["N", 0.6667, 0.1667, 0.2282], ["N", 0.8333, 0.5, 0.2282], ["N", 0.0, 0.8333, 0.2282], ["N", 1.0, 0.3333, 0.2282], ["H", 0.3333, 1.0, 0.2493], ["H", 0.1667, 0.1667, 0.2493], ["H", 0.3333, 0.5, 0.2493], ["H", 0.5, 0.8333, 0.2493], ["H", 0.6667, 0.6667, 0.2493], ["H", 0.6667, 0.1667, 0.2493], ["H", 0.8333, 0.5, 0.2493], ["H", 0.0, 0.8333, 0.2493], ["H", 1.0, 0.3333, 0.2493], ["La", 0.7639, 0.9691, 0.6493], ["O", 0.1563, 0.3171, 0.9616], ["O", 0.646, 0.2242, 0.8342], ["La", 0.2836, 0.1165, 0.7521], ["O", 0.7008, 0.6725, 0.8816], ["O", 0.9609, 0.9795, 0.6176], ["O", 0.3782, 0.5063, 0.7817], ["O", 0.1524, 0.8157, 0.96], ["O", 0.2819, 0.3395, 0.7302], ["O", 0.9668, 0.8039, 0.9202], ["La", 0.0667, 0.2243, 0.8722], ["La", 0.137, 0.0147, 0.6476], ["O", 0.2391, 0.6873, 0.6781], ["O", 0.9519, 0.2923, 0.8369], ["La", 0.4555, 0.4899, 0.8665], ["O", 0.5548, 0.9522, 0.8548], ["Al", 0.9926, 0.6402, 0.8152], ["La", 0.0473, 0.3284, 0.643], ["O", 0.1393, 0.8174, 0.6188], ["O", 0.0704, 0.777, 0.747], ["O", 0.5059, 0.9944, 0.6171], ["O", 0.7934, 0.6618, 0.6174], ["La", 0.7175, 0.8643, 0.8543], ["O", 0.4294, 0.1467, 0.9192], ["La", 0.9153, 0.6041, 0.646], ["La", 0.3241, 0.7964, 0.6382], ["O", 0.7899, 0.7476, 0.7519], ["O", 0.4965, 0.0113, 0.9642], ["O", 0.9587, 0.999, 0.8459], ["La", 0.83, 0.34, 0.929], ["O", 0.542, 0.6496, 0.6776], ["O", 0.0358, 0.3268, 0.9168], ["La", 0.2842, 0.7807, 0.7687], ["O", 0.3859, 0.9918, 0.7336], ["O", 0.787, 0.9363, 0.6994], ["La", 0.1644, 0.9913, 0.8292], ["O", 0.8416, 0.1984, 0.7313], ["O", 0.3252, 0.0053, 0.7943], ["La", 0.2088, 0.4721, 0.8164], ["O", 0.2216, 0.5616, 0.7418], ["Al", 0.4914, 0.159, 0.9528], ["O", 0.3246, 0.9704, 0.6632], ["La", 0.3122, 0.5477, 0.6993], ["O", 0.3753, 0.7646, 0.8099], ["La", 0.593, 0.7181, 0.7851], ["La", 0.5642, 0.9007, 0.9326], ["La", 0.3205, 0.7746, 0.8568], ["O", 0.1811, 0.2463, 0.8252], ["O", 0.2602, 0.527, 0.8632], ["La", 0.2199, 0.5662, 0.9263], ["O", 0.4949, 0.4684, 0.9627], ["O", 0.0974, 0.3762, 0.6888], ["Al", 0.9978, 0.6742, 0.9456], ["O", 0.6496, 0.3063, 0.9625], ["O", 0.6774, 0.1138, 0.9102], ["La", 0.9547, 0.1233, 0.8009], ["O", 0.7217, 0.9425, 0.8075], ["O", 0.8575, 0.4968, 0.8326], ["O", 0.0327, 0.5135, 0.6192], ["O", 0.2426, 0.3885, 0.6173], ["O", 0.6677, 0.3641, 0.6198], ["La", 0.8808, 0.618, 0.8762], ["Al", 0.96, 0.8184, 0.7669], ["La", 0.5531, 0.1567, 0.8774], ["O", 0.0259, 0.6105, 0.9127], ["La", 0.5629, 0.0282, 0.8068], ["O", 0.0735, 0.572, 0.7937], ["O", 0.9415, 0.7504, 0.8003], ["O", 0.981, 0.7904, 0.6765], ["O", 0.8046, 0.262, 0.7897], ["O", 0.7328, 0.8332, 0.9406], ["Al", 0.8214, 0.3273, 0.8242], ["O", 0.015, 0.1238, 0.6648], ["Al", 0.2534, 0.4291, 0.7563], ["O", 0.3033, 0.9885, 0.867], ["Al", 0.9994, 0.188, 0.9433], ["O", 0.3413, 0.1536, 0.9663], ["O", 0.2868, 0.2668, 0.885], ["La", 0.0243, 0.1566, 0.7113], ["O", 0.4291, 0.5339, 0.9121], ["La", 0.631, 0.0095, 0.7204], ["O", 0.3457, 0.168, 0.621], ["O", 0.0933, 0.7427, 0.8438], ["Al", 0.9143, 0.9183, 0.934], ["La", 0.1903, 0.851, 0.7039], ["O", 0.0086, 0.5226, 0.9616], ["O", 0.0889, 0.3227, 0.7717], ["La", 0.5719, 0.5491, 0.6395], ["La", 0.947, 0.4054, 0.7554], ["O", 0.9792, 0.0717, 0.914], ["O", 0.8326, 0.1698, 0.6205], ["O", 0.5262, 0.8469, 0.7567], ["O", 0.5997, 0.7717, 0.6185], ["La", 0.768, 0.7225, 0.7038], ["O", 0.8419, 0.6425, 0.9628], ["O", 0.5577, 0.6616, 0.8323], ["O", 0.0529, 0.0062, 0.7728], ["O", 0.1679, 0.0498, 0.711], ["La", 0.2254, 0.9279, 0.9139], ["La", 0.3222, 0.3021, 0.9322], ["O", 0.8494, 0.1699, 0.961], ["O", 0.71, 0.5268, 0.6711], ["O", 0.3766, 0.6917, 0.9612], ["O", 0.7126, 0.4173, 0.8981], ["La", 0.5425, 0.1674, 0.648], ["La", 0.6593, 0.5988, 0.9302], ["O", 0.3479, 0.807, 0.9074], ["O", 0.6352, 0.0537, 0.6728], ["O", 0.0038, 0.0273, 0.9626]]}, "definitions": "The barrier for holes is the channel's valence edge less the insulator's, and that for electrons is the insulator's conduction edge less the channel's. By our own rule, the glass's valence edge passes over one filled level for every 20 anions, which in oxides usually puts it 0.2 to 0.7 eV under the highest, and with nitrogen can put it further. Its conduction edge passes over up to as many empty levels that are spread over fewer than ten atoms.", "run_times": ["r²SCAN and HSE06 on the channel's crystal (4 atoms): 11 s on 16 vCPUs (Intel Xeon).", "melt, quench and vibrations of the glass with PET-MAD, 6 runs (100 atoms): 1,351 to 2,062 s each on 4 vCPUs (AMD EPYC).", "r²SCAN relaxation of the glass in the DFT code, 6 runs (100 atoms): 191 to 629 s each on 16 vCPUs (AMD EPYC, Intel Xeon).", "levels of the glass in the DFT code, once with HSE06 and twice with dielectric-dependent PBE0, 6 runs (100 atoms): 270 to 634 s each on 16 vCPUs (AMD EPYC, Intel Xeon).", "melt and quench of the insulator on the channel with PET-MAD, 10 runs (277 atoms): 953 to 3,309 s each on 16 vCPUs (AMD EPYC, Intel Xeon).", "r²SCAN relaxation of the stack in the DFT code, 10 runs (367 atoms): 498 to 1,137 s each on 16 vCPUs (AMD EPYC, Intel Xeon)."]}